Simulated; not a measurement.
{"formula": "Li4US5", "space_group": "I4/m", "property": "refractive index and optical absorption", "method": {"name": "r²SCAN by independent particles, moved to HSE06's gap, without excitons, local fields, phonons or spin–orbit coupling", "program": "dft", "known_error": "In our tests on 54 crystals with direct gaps over 1.2 eV, it missed the refractive index measured below the gap by 3% on average, while Abbe numbers were about a quarter too high, and absorption near the edge was often only half the measured."}, "notes": ["With an empty 5f shell, the real absorption can begin far under HSE06's gap. UO₃'s begins about 1 eV under it (Wei et al., Chem. Sci. 16, 6744, 2025), and uranyl salts absorb from 2.5 eV (Skrodzki et al., Sci. Rep. 8, 11629, 2018), though our HSE06 gives UO₂F₂ a gap of 5.0 eV. If p, d or f levels of uranium form a band edge, spin–orbit coupling mixes them, which can brighten a weak or forbidden transition, though not one that parity forbids. r²SCAN misplaces the f levels of uranium, so the transitions from or to them are unreliable.", "The onsets share the error of HSE06's gap. In our three tests on gaps that end in an empty f level, HSE06 without spin–orbit coupling lay 0 to 1.1 eV above the measured optical gap.", "Coordinates of k are in the reciprocal axes of the conventional cell.", "The remaining notes are on the crystal's structure and ground state.", "The gap in r²SCAN is typically 20 to 30% too narrow, by our tests.", "With spin–orbit coupling a gap in r²SCAN is usually too narrow, so it needn't be nearer the real one than the gap without."], "caution": "Some of these results are doubtful; see the notes after them.", "structure": {"cell": {"a": 8.292, "c": 5.298}, "sites": [["Li", "8h", 0.199, 0.3897, 0], ["U", "2a", 0, 0, 0], ["S", "2b", 0, 0, 0.5], ["S", "8h", 0.0896, 0.7118, 0]], "relaxed_in": "r²SCAN", "starting_structure": "a calculated one from the Alexandria database"}, "values": {"refractive_index_at_long_wavelengths": 2.65, "electronic_permittivity": 7.04, "refractive_index_at_589_nm": 3.64, "refractive_index_at_589_nm_by_polarisation": {"across c": 3.32, "along c": 4.22}, "birefringence_at_long_wavelengths": 0.039, "birefringence_at_589_nm": 0.908, "abbe_number": null, "onset_of_direct_absorption_at_1_per_μm_eV": 2.08, "onset_above_band_gap_eV": 0.01, "onset_of_direct_absorption_at_10_per_μm_eV": 2.17, "direct_absorption_at_589_nm_per_μm": 2.7, "efficiency_of_an_ideal_solar_cell_0.5_μm_thick_by_direct_absorption_percent": 20.9}, "ground_state": {"method": "r²SCAN", "program": "dft", "energy_above_hull_meV_per_atom": 22, "magnetic_order": "none"}, "notes_on_the_results": {"notes": ["Every transition is moved up by 0.89 eV, which makes the least direct gap 2.07 eV, as in HSE06. That is also its band gap, to within 0.02 eV.", "The transition across r²SCAN's least direct gap, at a point near k = (0.08, 0.6, 0.02), is forbidden or nearly so: its Kane energy 2|p|²/m is under 0.01 eV. The first transition at that point whose mean Kane energy is 1 eV or more lies 2.45 eV higher. But absorption is strong just above that gap, so the transition across the least direct gap doesn't describe the edge.", "The polarisations' onsets lie close together: their spread, from where one reaches 1 per μm to where all do, is 0.01 eV.", "Up to 9 eV, the mean ε₂, smoothed by 0.1 eV, has 6 peaks, of which the lowest in energy and the most prominent are 6.4 at 2.3 eV, 6.9 at 2.7 eV, 6.3 at 3.3 eV and 6.0 at 5.2 eV.", "Light of 589 nm lies above the direct gap, so the index there is the real part of a complex one, which we haven't tested and which can change fast with the wavelength. The mean index rises by 0.2330 from 656 to 486 nm, for an Abbe number of 11.4, which doesn't count, since the crystal absorbs at or near those wavelengths.", "Sunlight (AM1.5G) offers 13.2 mA/cm² above the band gap of 2.06 eV, of which a film 500 nm thick on a mirror, with no reflection at its front, absorbs 12.9. With only the radiative loss of a perfect absorber with that gap, a film's efficiency would be 20.9%.", "Spin–orbit coupling, which is left out, narrows the least direct gap by 0.32 eV, and may move the onsets by as much. The absorption at 589 nm could then be much stronger. A solar cell's efficiency could be far from this one."]}, "run_times": {"this_property": ["HSE06 single point with band energies (10 atoms, 5×5×5 k-mesh, bands at 8 k-points): 2.4 min on 16 vCPUs (AMD EPYC).", "r²SCAN single point with independent-particle optics (10 atoms, 96 k-points, 48-point k-mesh for the optics, 77 bands, k·p interpolation between the k-points): 24 s on 4 vCPUs (AMD EPYC).", "r²SCAN single point with independent-particle optics (10 atoms, 96 k-points, 1 k-point for the optics, 27 empty bands): 9 s on 4 vCPUs (AMD EPYC).", "Together these used 40 vCPU-minutes."]}}